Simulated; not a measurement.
{"formula": "KNa2BN2", "space_group": "I4/mmm", "property": "electric field gradients and quadrupole couplings", "method": {"name": "r²SCAN", "program": "dft", "known_error": "In our tests on 74 crystals, 83 quadrupole couplings of various elements lay typically 10% from the measured ones, and within 25% four times in five, though small ones can be far off."}, "notes": ["The gradients are for atoms at rest. Vzz is the tensor's principal value of largest size. A coupling is the size of eQVzz/h, for the isotope's tabulated quadrupole moment Q (Stone, IAEA, INDC(NDS)-0833, 2021).", "The remaining notes are on the crystal's structure and ground state.", "The gap in r²SCAN is typically 20 to 30% too narrow, by our tests."], "values": {"sites": {"K": {"Vzz_1e21_V_per_m2": 2.32, "asymmetry": 0.0, "isotope": "39K", "quadrupole_coupling_size_MHz": 3.39, "highest_NQR_line_MHz": 1.69}, "Na": {"Vzz_1e21_V_per_m2": 0.62, "asymmetry": 0.0, "isotope": "23Na", "quadrupole_coupling_size_MHz": 1.55, "highest_NQR_line_MHz": 0.777}, "B": {"Vzz_1e21_V_per_m2": -3.49, "asymmetry": 0.0, "Vzz_axis": "along c (towards a neighbouring N)", "isotope": "11B", "quadrupole_coupling_size_MHz": 3.43, "highest_NQR_line_MHz": 1.71}, "N": {"Vzz_1e21_V_per_m2": -0.99, "asymmetry": 0.0, "isotope": "14N", "quadrupole_coupling_size_MHz": 0.49, "highest_NQR_line_MHz": 0.368}}}, "structure": {"cell": {"a": 4.206, "c": 10.272}, "sites": [["K", "2a", 0, 0, 0], ["Na", "4d", 0, 0.5, 0.25], ["B", "2b", 0, 0, 0.5], ["N", "4e", 0, 0, 0.3691]], "relaxed_in": "r²SCAN", "starting_structure": "a calculated one from the Materials Project"}, "ground_state": {"method": "r²SCAN", "program": "dft", "energy_above_hull_meV_per_atom": 0, "magnetic_order": "none"}, "notes_on_the_results": {"notes": ["By Löwdin's projections, B's p orbital along the axis of Vzz holds 0.81 electrons, and the two across it 0.77 each on average. These counts move charge from anions to cations, so they compare only between sites with like neighbours, and to about 0.03 electron. In our tests an imbalance of under 0.2 electron followed the gradient poorly."]}, "run_times": {"this_property": ["r²SCAN single point with electric field gradients (6 atoms, 400 k-points): 4 s on 4 vCPUs (AMD EPYC).", "r²SCAN single point (6 atoms, 400 k-points): 4 s on 4 vCPUs (AMD EPYC).", "Together these used 32 vCPU-seconds."]}}